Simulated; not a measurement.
{"formula": "Sc2GaF9", "space_group": "P-3m1", "property": "spin–orbit splittings at the band edges", "method": {"name": "r²SCAN with spin–orbit coupling", "program": "dft", "known_error": "In our tests on 11 semiconductors with no atom heavier than tellurium, r²SCAN's split-off energies were typically 5% under the measured ones (in Carrier and Wei, arXiv:cond-mat/0403409), while its gaps are usually too narrow, and its spin splittings have had only one test against measurement (Sakano et al., arXiv:1205.3005)."}, "notes": ["The bands, and so the gap, were made self-consistent with spin–orbit coupling, with no atom moved.", "The crystal has an inversion, which with time reversal keeps every level twofold, so no band's spins are split.", "The remaining notes are on the crystal's structure and ground state.", "The gap of a halide in r²SCAN is typically 25 to 35% too narrow, by our tests."], "values": {"r²SCAN_gap_without_the_coupling_eV": 7.23, "r²SCAN_gap_with_the_coupling_eV": 7.22, "valence_top_at": "A", "conduction_bottom_at": "Γ", "valence_spin_splitting_meV": 0, "valence_spin_splitting_coefficient_α_eV_Å": 0, "conduction_spin_splitting_meV": 0, "conduction_spin_splitting_coefficient_α_eV_Å": 0}, "structure": {"cell": {"a": 5.568, "c": 6.831}, "sites": [["Sc", "2d", "1/3", "2/3", 0.3244], ["Ga", "1a", 0, 0, 0], ["F", "3f", 0.5, 0, 0.5], ["F", "6i", 0.1603, 0.8397, 0.1582]], "relaxed_in": "r²SCAN", "starting_structure": "a calculated one, made by putting other elements into a structure from the Materials Project or the Crystallography Open Database and relaxing it with the learned potential PET-OMat"}, "ground_state": {"method": "r²SCAN", "program": "dft", "energy_above_hull_meV_per_atom": 5, "magnetic_order": "none"}, "notes_on_the_results": {"notes": ["Without the coupling, the valence edge at A has three levels within 1.6 meV. With it, the second pair of levels there lies under 1 meV lower than the first, and the third 33 meV lower. The closest fit to one threefold level has a split-off energy of 33 meV. That doesn't count as a value, since unrelated levels can fit so small an energy by chance.", "Without the coupling, the conduction edge at Γ has three levels within 15 meV. With it, the second pair of levels there lies 12 meV higher than the first, and the third 32 meV higher. The closest fit to one threefold level has a split-off energy of 23 meV, with the reverse of the coupling's sign in p orbitals. That doesn't count as a value, since unrelated levels can fit so small an energy by chance."]}, "run_times": {"this_property": ["r²SCAN+SOC single point with band energies (12 atoms, 4×4×4 k-mesh, with a search for the band edges over many further k-points): 8 s on 16 vCPUs (AMD EPYC)."]}}